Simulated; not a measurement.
{"formula": "C21H15BrN2S", "space_group": "P-1", "property": "Bader charges", "method": {"name": "r²SCAN+rVV10, with Bader's analysis of the density", "program": "our DFT code", "known_error": "In our tests on over 100 crystals, our DFT code's and VASP's mean charges of an element differed by 0.01 e in the median, and by about 0.3 e at most, in perchlorates, where our DFT code's match a calculation with all the electrons."}, "notes": ["Sites are numbered by element in the order of the structure's list, and are given only where an element's atoms differ by 0.05 e or more.", "A Bader charge is not an oxidation state: in a salt it's usually smaller, and in an alloy it also counts how the atoms share the space.", "Our own script averages the atoms' charges, and gives any maximum of the density on a bond between two like atoms of a non-metal or metalloid to those atoms.", "The remaining notes are on the crystal's structure and ground state.", "In a crystal of molecules, the gap in r²SCAN+rVV10 was typically 35 to 45% narrower than by G₀W₀ in our tests."], "values": {"mean_charges_e": {"C": 0.06, "H": 0.07, "N": -1.28, "S": 0.27, "Br": 0.0}, "charges_of_unlike_sites_e": {"C1": -0.05, "C2": -0.04, "C3": -0.04, "C4": -0.03, "C5": -0.03, "C6": -0.04, "C7": -0.04, "C8": 0.36, "C9": -0.04, "C10": 0.34, "C11": 0.39, "C12": -0.03, "C13": -0.05, "C14": -0.04, "C15": -0.04, "C16": -0.04, "C17": 0.56, "C18": -0.04, "C19": 0.0, "C20": -0.3, "C21": 0.48, "H1": 0.06, "H2": 0.05, "H3": 0.08, "H4": 0.06, "H5": 0.05, "H6": 0.05, "H7": 0.06, "H8": 0.05, "H9": 0.08, "H10": 0.1, "H11": 0.09, "H12": 0.06, "H13": 0.07, "H14": 0.07, "H15": 0.08, "N1": -1.31, "N2": -1.25}, "mean_basin_volumes_Å3": {"C": 10.7, "H": 6.4, "N": 14.2, "S": 27.8, "Br": 34.7}}, "structure": {"cell": {"a": 9.694, "b": 10.031, "c": 10.207, "alpha": 71.03, "beta": 73.67, "gamma": 64.75}, "sites": [["C", "2i", 0.0296, 0.1985, 0.0023], ["C", "2i", 0.0025, 0.3227, 0.6418], ["C", "2i", 0.0179, 0.1773, 0.6459], ["C", "2i", 0.0343, 0.7431, 0.7352], ["C", "2i", 0.0532, 0.3244, 0.1531], ["C", "2i", 0.0876, 0.2949, 0.0211], ["C", "2i", 0.0619, 0.8663, 0.8876], ["C", "2i", 0.0939, 0.8391, 0.7542], ["C", "2i", 0.1321, 0.3532, 0.6347], ["C", "2i", 0.1636, 0.0615, 0.6422], ["C", "2i", 0.2556, 0.8616, 0.5195], ["C", "2i", 0.2664, 0.9659, 0.3899], ["C", "2i", 0.2772, 0.2373, 0.6321], ["C", "2i", 0.2935, 0.0915, 0.6354], ["C", "2i", 0.3212, 0.7063, 0.5215], ["C", "2i", 0.3353, 0.9177, 0.2666], ["C", "2i", 0.3646, 0.4516, 0.9919], ["C", "2i", 0.3887, 0.659, 0.3978], ["C", "2i", 0.3976, 0.7632, 0.2679], ["C", "2i", 0.4246, 0.3286, 0.0957], ["C", "2i", 0.4767, 0.7077, 0.1417], ["H", "2i", 0.0534, 0.1758, 0.8999], ["H", "2i", 0.0535, 0.7237, 0.6321], ["H", "2i", 0.0824, 0.8478, 0.3476], ["H", "2i", 0.1112, 0.5879, 0.3554], ["H", "2i", 0.0964, 0.3997, 0.1702], ["H", "2i", 0.1087, 0.9386, 0.9049], ["H", "2i", 0.157, 0.3471, 0.9344], ["H", "2i", 0.1201, 0.4664, 0.6323], ["H", "2i", 0.2187, 0.0859, 0.3855], ["H", "2i", 0.2784, 0.5599, 0.0088], ["H", "2i", 0.3192, 0.6235, 0.621], ["H", "2i", 0.3403, 1.0021, 0.1684], ["H", "2i", 0.3784, 0.2596, 0.6281], ["H", "2i", 0.4065, 0.001, 0.6323], ["H", "2i", 0.4368, 0.5394, 0.3997], ["N", "2i", 0.1802, 0.9129, 0.6423], ["N", "2i", 0.4209, 0.4299, 0.8594], ["S", "2i", 0.4425, 0.8213, 0.9744], ["Br", "2i", 0.3767, 0.3123, 0.2895]], "relaxed_in": "r²SCAN+rVV10", "starting_structure": "a measured one from the Crystallography Open Database"}, "ground_state": {"method": "r²SCAN+rVV10", "program": "our DFT code", "energy_above_hull_meV_per_atom": 246, "magnetic_order": "none"}, "notes_on_the_results": {"notes": ["The remaining notes are on the crystal's structure and ground state.", "Its volume ends 7% smaller than in the measured structure from which it began. The calculation leaves out thermal and zero-point expansion."]}, "run_times": {"this_property": ["Our DFT code, r²SCAN+rVV10 single point with Bader charges (80 atoms, 48 k-points): 74 s on 16 vCPUs (Intel Xeon)."]}}